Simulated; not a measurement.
{"formula": "LaIrP", "space_group": "P2_13", "property": "plasma frequency and Fermi velocity", "method": {"name": "r²SCAN", "program": "The DFT code and BoltzTraP2 26.3.1", "known_error": "In our tests on 28 metals, its plasma frequencies missed the measured ones by 13% in the median and were mostly too high, most of all in the magnets Fe and FeSn, at 1.7 and 2.6 times the measured."}, "notes": ["BoltzTraP2 interpolated the bands from 152 irreducible k-points. The sums over the Fermi surface are at 300 K, without spin–orbit coupling. The plasma frequency is Drude's, unscreened. All electrons are taken to have one mean free path λ, which isn't calculated. Correlations that make electrons heavier are left out."], "values": {"plasma_frequency_eV": 1.57, "rms_fermi_velocity_1e5_m_per_s": 2.12, "resistivity_times_mean_free_path_1e-16_ohm_m2": 46.1}, "structure": {"cell": {"a": 6.31}, "sites": [["La", "4a", 0.0979, 0.0979, 0.0979], ["Ir", "4a", 0.4168, 0.4168, 0.4168], ["P", "4a", 0.8255, 0.8255, 0.8255]], "relaxed_in": "r²SCAN", "starting_structure": "a calculated one from the Alexandria database"}, "ground_state": {"method": "r²SCAN", "program": "dft", "energy_above_hull_meV_per_atom": 0, "magnetic_order": "none"}, "notes_on_the_results": {"notes": ["On their own k-mesh, these sums have 0.44 states per eV and atom at the Fermi level."]}, "run_times": {"this_property": ["r²SCAN single point with band energies (12 atoms, 250 k-points, bands at 35 k-points): 26 s on 4 vCPUs (AMD EPYC).", "r²SCAN single point with band energies, 4 runs (12 atoms, 250 k-points): from 13 s (bands at 60 k-points) to 35 s (bands at 320 k-points) on 16 vCPUs (AMD EPYC), summing to 1.7 min.", "BoltzTraP2, band interpolation and Boltzmann transport, 3 runs (12 atoms, 4 bands): from 3 s (35 irreducible k-points) to 3 s (152 irreducible k-points) on 4 vCPUs (AMD EPYC), summing to 9 s.", "Together these used 29 vCPU-minutes."]}}